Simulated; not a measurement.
{"formula": "ScMgZn", "space_group": "P-62m", "property": "Bader charges", "method": {"name": "r²SCAN, with Bader's analysis of the density", "program": "our DFT code", "known_error": "In our tests on over 100 crystals, our DFT code's and VASP's mean charges of an element differed by 0.01 e in the median, and by about 0.3 e at most, in perchlorates, where our DFT code's match a calculation with all the electrons."}, "notes": ["Sites are numbered by element in the order of the structure's list, and are given only where an element's atoms differ by 0.05 e or more.", "A Bader charge is not an oxidation state: in a salt it's usually smaller, and in an alloy it also counts how the atoms share the space.", "Our own script averages the atoms' charges, and gives any maximum of the density on a bond between two like atoms of a non-metal or metalloid to those atoms.", "Electrons between the atoms, as in an electride, count as an atom's unless the density has a maximum there."], "values": {"mean_charges_e": {"Sc": 1.4, "Mg": 1.36, "Zn": -2.76}, "charges_of_unlike_sites_e": {"Zn1": -2.98, "Zn2": -2.65}, "mean_basin_volumes_Å3": {"Sc": 14.0, "Mg": 7.8, "Zn": 37.4}}, "structure": {"cell": {"a": 7.521, "c": 3.625}, "sites": [["Sc", "3f", 0.4048, 0, 0], ["Mg", "3g", 0.7401, 0, 0.5], ["Zn", "1a", 0, 0, 0], ["Zn", "2d", "1/3", "2/3", 0.5]], "relaxed_in": "r²SCAN", "starting_structure": "a calculated one from the Alexandria database"}, "ground_state": {"method": "r²SCAN", "program": "our DFT code", "energy_above_hull_meV_per_atom": 26, "magnetic_order": "none"}, "notes_on_the_results": {"notes": ["The remaining notes are on the crystal's structure and ground state.", "Another structure of this formula, one from Alexandria in space group P6_3/mmc, lies 20 meV per atom below the crystal."]}, "run_times": {"this_property": ["Our DFT code, r²SCAN single point with Bader charges (9 atoms, 686 k-points): 59 s on 4 vCPUs (Intel Xeon)."]}}